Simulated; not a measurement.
{"formula": "DyZn", "space_group": "Pm-3m", "property": "relaxed structure and formation energy", "method": {"name": "r²SCAN", "program": "our DFT code", "known_error": "On compounds of trivalent lanthanides with 4f in the core in our tests, it missed measured volumes by 1.5% and five formation enthalpies by 0.1 eV per atom on average. Its competing phases and elements may have used one too. Put on one zero, their energies agreed within 0.13 meV per atom in nine of ten, but about one magnetic run in fifty ended in another state."}, "notes": ["A learned potential took the relaxation's first steps, and DFT finished it. No distortion of lower symmetry was looked for, except any that an order of spins or orbitals brings, so the crystal may be unstable against one.", "The hull is built from a list of measured and predicted phases of these elements, in the same method. Most of those were relaxed by a learned potential and then loosely by DFT, which in a few left the potential's cell as it was.", "The states at the Fermi level are averaged over about 0.1 eV.", "The formation energy is relative to hcp Dy and hcp Zn.", "Our list of phases has no other structure of this formula, so none was compared.", "Dy is calculated as trivalent, with its 4f electrons held in the core, so their moment and levels are left out. Its PAW file is pslibrary's, regenerated with an added f projector that was set by agreement with VASP.", "Holding 4f in the core leaves false steps in formation energy from one lanthanide to the next. The energy above the hull mostly cancels these steps. A frozen 4f shell overstates the lanthanides' contraction. In our r²SCAN tests against measured cells, insulators' volumes were typically 2% too large with Pr or Nd and 1 to 2% too small with Dy to Tm, against 0.5% too large with Y, La or Lu."], "caution": "Some of these results are doubtful; see the notes after them.", "structure": {"cell": {"a": 3.544}, "sites": [["Dy", "1a", 0, 0, 0], ["Zn", "1b", 0.5, 0.5, 0.5]], "relaxed_in": "r²SCAN", "before_relaxation": {"source": "a calculated one from the Materials Project", "space_group": "Pm-3m", "cell": {"a": 3.545}, "sites": [["Dy", "1a", 0, 0, 0], ["Zn", "1b", 0.5, 0.5, 0.5]]}}, "values": {"formation_energy_eV_per_atom": -0.393, "energy_above_hull_meV_per_atom": 0, "band_gap_eV": 0.0, "states_at_fermi_level_per_eV_per_atom": 1.06, "unenhanced_sommerfeld_coefficient_mJ_per_K2_per_mol_of_atoms": 2.5, "density_g_per_cm3": 8.5, "volume_Å3_per_atom": 22.25, "magnetic_order_without_4f_moments": "ferromagnetic", "kind_of_order_is_decided_in_this_method": false, "net_moment_without_4f_moments_μB_per_formula_unit": 0.13, "dimensions_of_bonding": 3, "is_polar": false, "nearest_neighbours_Å": {"Dy–Zn": 3.07}, "neighbours": {"Dy": "8 Zn at 3.07 Å and 6 Dy at 3.54 Å", "Zn": "8 Dy at 3.07 Å [cube]"}, "shortest_distances_of_other_pairs_Å": {"Zn–Zn": 3.54}, "lowest_mixture_of_other_formulas": [{"formula": "DyZn2", "space_group": "Imma", "share_of_atoms": 0.536, "formation_energy_eV_per_atom": -0.455, "structure_is_from": "the Materials Project"}, {"formula": "Dy9Zn4", "space_group": "I4/m", "share_of_atoms": 0.464, "formation_energy_eV_per_atom": -0.273, "structure_is_by_analogy": true}], "energy_above_that_mixture_meV_per_atom": -23}, "measured": ["The measured magnetic order is ferromagnetic (quoted by Morin et al., Physical Review B, 1977). The calculation holds the 4f electrons of Dy in the core, and so leaves out their moments.", "A real order can be non-collinear, or repeat over a longer distance than any of the few arrangements that are calculated."], "notes_on_the_results": {"notes": ["Its moments are too faint for the states to be ranked, so the kind of order isn't decided.", "Its only moments lie outside the 4f shells of Dy. The real crystal's order would be set by the 4f moments, which are left out.", "The relaxed crystal is itself among the listed phases, one from the Materials Project, and the Materials Project or the COD lists a sample in its space group.", "DFT often gives a metal weak moments, outside its 4f shells, that the real one lacks, so this one's may not be real."]}, "run_times": {"relaxation_and_ground_state": ["Our DFT code, r²SCAN single point, 7 runs: from 7 s (2 atoms, 13×13×13 k-mesh, light settings) to 10 s (4 atoms, 1,024 k-points, spin-polarised, light settings) on 4 vCPUs, summing to 58 s.", "Our DFT code, r²SCAN relaxation, 3 runs (2 atoms, spin-polarised, 4 steps): from 6 s (2,048 k-points) to 20 s (4,394 k-points) on 4 vCPUs, summing to 32 s.", "Our DFT code, r²SCAN single point with band energies (2 atoms, 4,394 k-points, bands at 176 k-points, spin-polarised): 20 s on 4 vCPUs (Intel Xeon).", "Together these used 7.3 vCPU-minutes."]}}